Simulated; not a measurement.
{"formula": "Y5In4", "space_group": "P6_3/mcm", "property": "electric field gradients and quadrupole couplings", "method": {"name": "r²SCAN", "program": "dft", "known_error": "In our tests on 74 crystals, none a known magnet or with a U, 83 quadrupole couplings lay typically 10% from the measured ones, but small ones can be far off, and in four salts with nearly degenerate d orbitals Fe's Mössbauer splittings were mostly 1.6 to 3 times too large."}, "notes": ["Spin–orbit coupling is left out, which can move the gradients at and beside In. In our tests it moved some heavy elements' by next to nothing, and Bi's in Bi₂Se₃ by over half.", "The gradients are those of the magnetic state, whose order, uneven filling of the orbitals or slight distortion can give a site a gradient or an asymmetry that the structure's symmetry forbids. An NQR line leaves out the hyperfine field of that order, which would split it."], "caution": "Some of these results are doubtful; see the notes after them.", "values": {"sites": null}, "structure": {"cell": {"a": 9.29, "c": 6.686}, "sites": [["Y", "4d", "1/3", "2/3", 0], ["Y", "6g", 0.2856, 0, 0.25], ["In", "2b", 0, 0, 0], ["In", "6g", 0.6252, 0, 0.25]], "relaxed_in": "r²SCAN", "starting_structure": "a calculated one from the Alexandria database"}, "ground_state": {"method": "r²SCAN", "program": "dft", "energy_above_hull_meV_per_atom": 22, "magnetic_order": "ferromagnetic"}, "notes_on_the_results": {"notes": ["The gradients are for atoms at rest. Vzz is the tensor's principal value of largest size, in 10²¹ V/m², and η its asymmetry. C_Q is the size of eQVzz/h, for ¹¹⁵In, which has spin 9/2 and Q = +772 mb (Stone, IAEA, INDC(NDS)-0833, 2021). A site's number counts its element's sites in the structure's order. None is given as a value, since a gradient at In didn't settle.", "The gradient at In1 didn't settle, since its Vzz of about −0.02 changes by 0.07 on a coarser mesh of k-points.", "At In2, Vzz = −9.84 at right angles to c and η = 0.10, so ¹¹⁵In has C_Q = 184 MHz and its highest NQR line at 30.6 MHz.", "By Löwdin's projections, In2's p orbital along the axis of Vzz holds 0.99 electrons, and the two across it 0.80 each on average. These counts move charge from anions to cations, so they compare only between sites with like neighbours, and to about 0.03 electron. In our tests an imbalance of under 0.2 electron followed the gradient poorly.", "Vzz at other sites: Y1 −0.06, Y2 −2.72. Vzz at Y1 is unsure, since it changes much with the k-points.", "At another element's site that isn't called unsure, a coarser mesh of k-points may change the gradient by up to a quarter, or by 0.04 × 10²¹ V/m² where it is small.", "The remaining notes are on the crystal's structure and ground state.", "DFT often gives a metal weak moments that the real one lacks, so this one's may not be real."]}, "run_times": {"this_property": ["r²SCAN single point with electric field gradients, 2 runs (18 atoms, spin-polarised): 61 s (216 k-points) and 75 s (490 k-points) on 16 vCPUs (AMD EPYC).", "r²SCAN single point (18 atoms, 216 k-points, spin-polarised): 66 s on 16 vCPUs (AMD EPYC).", "Together these used 54 vCPU-minutes."]}}